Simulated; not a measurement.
{"formula": "La2GeTe", "space_group": "R-3m", "property": "band gap", "method": {"name": "HSE06, without phonons or spin–orbit coupling, but for the values that name the coupling", "program": "dft", "known_error": "In our tests HSE06 closed several narrow gaps, of up to 0.3 eV, and an optical one of 0.75 eV. A zero can also be false where the real crystal has a lower symmetry."}, "notes": ["The calculation keeps the crystal's symmetry, so it could miss a gap that needs orbitals or charges to order, or atoms to pair."], "caution": "The crystal's structure or ground state is in some doubt; see the notes after the results.", "values": {"band_gap_eV": 0.0, "band_gap_with_spin_orbit_eV": 0.0}, "structure": {"cell": {"a": 4.484, "c": 22.432}, "sites": [["La", "6c", 0, 0, 0.2586], ["Ge", "3a", 0, 0, 0], ["Te", "3b", 0, 0, 0.5]], "relaxed_in": "r²SCAN+rVV10", "starting_structure": "a calculated one from the Alexandria database"}, "ground_state": {"method": "r²SCAN+rVV10", "program": "dft", "energy_above_hull_meV_per_atom": 0, "band_gap_eV": 0.0, "band_gap_with_spin_orbit_eV": 0.0, "magnetic_order": "none"}, "notes_on_the_results": {"notes": ["The valence and conduction bands overlap, by at least 0.27 eV.", "When HSE06 is made self-consistent with spin–orbit coupling, any gap is still under 0.05 eV.", "The remaining notes are on the crystal's structure and ground state.", "The ground state's bands, in r²SCAN+rVV10, touch or overlap only slightly, and that functional can close a real gap."]}, "run_times": {"this_property": ["HSE06 single point with band energies (4 atoms, 108 k-points, bands at 5 k-points): 75 s on 16 vCPUs (AMD EPYC).", "HSE06+SOC single point with band energies (4 atoms, 108 k-points, bands at 1 k-point): 2.3 min on 16 vCPUs (AMD EPYC).", "Together these used 56 vCPU-minutes."]}}